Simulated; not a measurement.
{"material": "amorphous SiO₂/largely crystalline HfO₂ with an oxide layer of Ba, at 3.6×10¹⁴ cations/cm²", "family": "thinner and thicker dipole layers between amorphous silica and largely crystalline hafnia", "design": {"dopant": "Ba", "codopant": null, "share": 50, "cations": 4}, "added_cations_1e14_per_cm2": {"Ba": 3.63}, "method": "Learned potentials made this structure. NEP89 quenched the two films, and PET-MAD relaxed them, and then, with every mass set to 25 u, melted the middle of the stack at 5000 K, held it at 3200 K for 4.5 ps, cooled it to 1400 K in 9 ps and then to 100 K, and relaxed it. r²SCAN at 500 eV (PAW, Γ point, dipole correction) then relaxed it for up to 12 steps, towards 0.12 eV/Å. Atoms tagged 0 stayed where the potentials put them, and those tagged 2 moved as one body. The undoped stacks' and crystalline oxides' values were calculated beforehand in the DFT code, with the same PAW files. A threshold shift is the vacuum step of a blank, which is the same stack with a layer of HfO₂, less this stack's. The blank's layer has as many cations as this one. What HSE06 adds to the blank is taken from a blank with eight. No cell was tested for whether bonds still join the silica to the hafnia.", "check_against_measurements": "At this dose the method failed its check. With La, Al and Y, mean shifts from the blank were 0.165 V off, where predicting no shift gives 0.166, though the three came out in the measured order. From the stack with no layer, which wasn't the check's zero, they were 0.05 V off. The measured values were interpolated or scaled from other doses, and the other elements and quantities are unchecked at this one. No measured shift was compared for Ba.", "limits": "There is no silicon channel, gate metal or fixed charge, and the layer was put at the interface by hand. The potentials have no explicit long-range electrostatics. PET-MAD's energies favour large dipoles more than r²SCAN's do, so it probably exaggerates differences between layers. The slab's free faces can set its gap. The melt's height is fixed by an assumed volume for each oxide, which the added thickness mostly repeats.", "note": "This is one small glass. Its step scatters from glass to glass by 0.6 to 1.2 V, depending on the layer, so only the mean of many is a prediction. A state's shares are as the DFT code divides it among the atoms, and another division would give other shares.", "zero_of_the_shifts": "The blank only adds HfO₂ to HfO₂, which should shift nothing, yet its vacuum step lies 0.21 ± 0.05 V from that of the stack with no layer, for an unknown cause. So the zero of these shifts is unsure by about that much, and those from the blank were mostly more negative than the measured ones.", "threshold_shift_of_all_cells_V": {"mean": -0.871, "standard_error": 0.087, "cells": 127, "mean_from_the_stack_with_no_layer": -0.658}, "r2SCAN": {"vacuum_step_hafnia_less_silica_eV": -0.418, "slab_gap_eV": 3.918, "highest_filled_state_shares": {"O": 0.94, "Si": 0.03, "Hf": 0.02, "Ba": 0.01}, "lowest_empty_state_shares": {"O": 0.42, "Si": 0.0, "Hf": 0.57, "Ba": 0.0}, "threshold_shift_V": -1.953, "largest_force_left_eV_per_angstrom": 0.104, "dopants": {"Ba": {"effective_coordination_number": 5.1, "oxygen_bond_angstrom": 2.692, "share_of_its_oxygens_on_Si": 0.81, "share_of_its_oxygens_on_Hf": 0.43}}, "Si_O_Si_bridges": 41, "oxygens_on_one_Si": 14, "O_O_bonds": 0}, "structure_from_the_learned_potentials": {"cell_angstrom": [10.5, 10.5, 29.0], "elements": "O O Si O Si Si Si O O O O Si O O O O O O O Si O Si O Si O Si Si O O Si O Si O O O O O Si O O Si O Si Si O O Si O O O O Si Si O O O Si O Si O O O O O O O O Si O Si Si O O O O O Hf O O Hf Hf Hf O O Hf O O O O O Hf O O Hf Hf Hf Hf O O O O O Hf O Hf O O O Hf O O O O O O O Hf Hf Hf Hf Hf O Hf Hf O O O O O O Hf O O Hf O O O Hf O O Hf O O O Ba O O Ba Ba O O Ba", "tags": "10101110010010010110101010010010010000111011101000000100111001110110001011212111111121122221121212111121122121122222111111212111111121111221111111111111", "positions_angstrom": [[3.211, 1.251, 10.242], [4.858, 1.587, 7.912], [6.453, 6.174, 10.368], [4.294, 5.002, 6.99], [1.302, 4.895, 11.154], [2.832, 2.177, 11.617], [6.017, 4.125, 14.584], [9.667, 4.363, 6.395], [8.791, 8.791, 8.538], [4.289, 2.766, 11.942], [9.619, 6.216, 8.058], [8.195, 3.984, 7.016], [7.559, 4.994, 10.676], [8.882, 0.385, 5.443], [7.023, 5.058, 6.659], [6.756, 1.798, 11.115], [2.601, 3.229, 6.179], [2.12, 1.111, 12.593], [9.104, 6.497, 12.818], [2.325, 1.642, 6.28], [3.136, 8.272, 11.219], [7.65, 1.052, 6.289], [1.814, 3.331, 11.133], [9.894, 7.629, 8.794], [8.063, 9.866, 14.784], [5.708, 5.776, 7.247], [1.197, 8.036, 6.519], [8.817, 9.049, 12.276], [0.794, 8.129, 8.116], [0.125, 5.529, 6.964], [7.331, 7.46, 10.868], [8.999, 10.402, 8.544], [2.305, 1.253, 7.883], [6.333, 3.691, 13.02], [0.942, 1.291, 5.537], [7.701, 0.554, 7.841], [5.988, 5.991, 8.835], [3.509, 1.893, 8.789], [8.813, 1.004, 12.705], [2.069, 5.752, 16.908], [5.764, 2.242, 12.418], [0.524, 9.231, 5.666], [9.04, 10.074, 13.53], [4.208, 8.169, 16.355], [2.378, 5.864, 10.344], [8.339, 3.732, 8.612], [3.564, 7.003, 10.339], [3.242, 3.494, 8.799], [4.696, 9.592, 7.355], [5.389, 7.23, 6.586], [7.774, 2.646, 6.236], [4.857, 0.524, 6.654], [4.173, 8.086, 7.263], [10.347, 4.865, 10.27], [3.883, 7.493, 8.757], [3.593, 0.827, 5.67], [8.868, 4.201, 10.096], [3.271, 7.935, 15.081], [8.783, 7.524, 11.683], [1.544, 5.079, 7.624], [6.196, 0.616, 5.756], [9.078, 2.894, 11.048], [5.738, 0.978, 13.334], [9.964, 7.599, 10.425], [0.556, 6.672, 5.898], [9.038, 0.475, 10.073], [4.963, 6.37, 11.025], [10.387, 0.167, 6.023], [2.803, 8.039, 6.402], [2.924, 4.26, 7.394], [8.335, 1.466, 11.217], [10.269, 0.291, 7.634], [2.588, 2.696, 20.82], [8.52, 0.855, 20.729], [6.092, 4.455, 21.733], [0.761, 0.91, 19.551], [1.817, 6.201, 22.71], [5.012, 6.24, 20.306], [3.582, 9.301, 17.394], [1.701, 6.044, 18.872], [9.298, 4.398, 18.854], [1.376, 0.902, 14.755], [10.167, 6.391, 18.499], [8.486, 7.993, 20.731], [9.502, 0.952, 22.488], [7.758, 2.695, 19.163], [10.188, 2.657, 18.199], [6.09, 0.954, 21.74], [8.288, 2.702, 22.834], [3.147, 7.953, 22.671], [6.98, 6.207, 21.115], [0.515, 2.542, 14.771], [2.884, 2.76, 17.1], [1.817, 9.698, 22.713], [3.978, 7.962, 20.811], [6.981, 2.704, 21.115], [3.731, 4.598, 16.861], [8.286, 6.197, 22.83], [7.484, 6.252, 19.057], [1.094, 5.329, 12.663], [4.46, 4.153, 15.028], [7.818, 7.856, 16.944], [9.504, 4.453, 22.475], [7.63, 9.723, 18.866], [3.746, 0.846, 16.822], [3.143, 0.951, 22.661], [0.066, 2.695, 21.771], [6.948, 2.983, 15.29], [6.981, 9.705, 21.118], [8.505, 4.511, 20.741], [2.578, 6.138, 20.876], [8.286, 9.699, 22.84], [0.065, 6.2, 21.774], [0.064, 9.698, 21.783], [6.09, 7.954, 21.742], [0.777, 4.448, 23.547], [4.098, 4.459, 20.832], [4.089, 0.936, 20.836], [7.193, 9.868, 16.604], [1.695, 2.627, 18.882], [6.776, 5.983, 17.012], [0.746, 4.363, 19.548], [9.502, 7.953, 22.483], [8.827, 7.928, 18.717], [3.145, 4.454, 22.659], [10.255, 9.376, 18.461], [6.693, 5.548, 15.029], [2.588, 9.75, 20.842], [1.565, 0.358, 16.842], [5.073, 2.693, 20.271], [7.012, 2.644, 17.216], [5.046, 9.672, 20.27], [0.777, 0.953, 23.557], [9.333, 0.836, 18.826], [0.121, 9.954, 13.944], [8.266, 4.513, 17.123], [5.544, 8.995, 15.851], [1.816, 2.7, 22.708], [0.776, 7.947, 23.555], [8.369, 1.032, 17.027], [1.815, 9.826, 18.682], [5.681, 4.254, 17.519], [3.208, 0.95, 18.922], [3.218, 4.534, 18.93], [1.228, 9.826, 10.952], [4.769, 6.738, 17.02], [5.775, 0.993, 17.09], [1.056, 6.907, 14.545], [4.782, 9.269, 13.253], [2.409, 7.911, 19.165], [3.376, 0.708, 14.941], [9.234, 3.952, 13.748]]}, "structure_after_r2SCAN": {"cell_angstrom": [10.5, 10.5, 29.0], "elements": "O O Si O Si Si Si O O O O Si O O O O O O O Si O Si O Si O Si Si O O Si O Si O O O O O Si O O Si O Si Si O O Si O O O O Si Si O O O Si O Si O O O O O O O O Si O Si Si O O O O O Hf O O Hf Hf Hf O O Hf O O O O O Hf O O Hf Hf Hf Hf O O O O O Hf O Hf O O O Hf O O O O O O O Hf Hf Hf Hf Hf O Hf Hf O O O O O O Hf O O Hf O O O Hf O O Hf O O O Ba O O Ba Ba O O Ba", "tags": "10101110010010010110101010010010010000111011101000000100111001110110001011212111111121122221121212111121122121122222111111212111111121111221111111111111", "positions_angstrom": [[3.244, 1.216, 10.218], [4.858, 1.587, 7.912], [6.486, 6.199, 10.357], [4.294, 5.002, 6.99], [1.351, 4.875, 11.097], [2.895, 2.168, 11.575], [6.241, 4.025, 14.331], [9.667, 4.363, 6.395], [8.791, 8.791, 8.538], [4.37, 2.732, 11.848], [9.619, 6.216, 8.058], [8.195, 3.984, 7.016], [7.628, 5.055, 10.636], [8.882, 0.385, 5.443], [7.023, 5.058, 6.659], [6.825, 1.708, 10.949], [2.601, 3.229, 6.179], [2.169, 1.111, 12.53], [9.156, 6.532, 12.806], [2.325, 1.642, 6.28], [3.139, 8.249, 11.215], [7.65, 1.052, 6.289], [1.873, 3.317, 11.097], [9.894, 7.629, 8.794], [8.191, 9.762, 14.614], [5.708, 5.776, 7.247], [1.197, 8.036, 6.519], [8.943, 9.083, 12.127], [0.794, 8.129, 8.116], [0.125, 5.529, 6.964], [7.354, 7.495, 10.867], [8.999, 10.402, 8.544], [2.305, 1.253, 7.883], [6.507, 3.616, 12.767], [0.942, 1.291, 5.537], [7.701, 0.554, 7.841], [5.988, 5.991, 8.835], [3.509, 1.893, 8.789], [8.911, 1.016, 12.645], [2.348, 5.611, 16.665], [5.858, 2.178, 12.254], [0.524, 9.231, 5.666], [9.172, 10.065, 13.405], [4.46, 8.005, 16.115], [2.43, 5.834, 10.291], [8.339, 3.732, 8.612], [3.585, 6.993, 10.331], [3.242, 3.494, 8.799], [4.696, 9.592, 7.355], [5.389, 7.23, 6.586], [7.774, 2.646, 6.236], [4.857, 0.524, 6.654], [4.173, 8.086, 7.263], [10.409, 4.834, 10.207], [3.883, 7.493, 8.757], [3.593, 0.827, 5.67], [8.906, 4.216, 10.076], [3.552, 7.754, 14.825], [8.834, 7.525, 11.652], [1.544, 5.079, 7.624], [6.196, 0.616, 5.756], [9.103, 2.92, 11.035], [5.85, 0.929, 13.184], [9.998, 7.545, 10.402], [0.556, 6.672, 5.898], [9.133, 0.494, 10.043], [5.0, 6.399, 11.02], [10.387, 0.167, 6.023], [2.803, 8.039, 6.402], [2.924, 4.26, 7.394], [8.404, 1.471, 11.168], [10.269, 0.291, 7.634], [2.914, 2.529, 20.537], [8.83, 0.698, 20.44], [6.411, 4.282, 21.445], [1.045, 0.752, 19.327], [2.136, 6.028, 22.421], [5.338, 6.068, 20.009], [3.789, 9.122, 17.139], [1.989, 5.867, 18.629], [9.598, 4.23, 18.559], [1.553, 0.847, 14.628], [10.468, 6.227, 18.21], [8.802, 7.813, 20.444], [9.821, 0.78, 22.199], [8.078, 2.554, 18.873], [10.498, 2.485, 17.908], [6.409, 0.781, 21.452], [8.607, 2.529, 22.546], [3.466, 7.78, 22.383], [7.299, 6.034, 20.826], [0.757, 2.516, 14.706], [3.2, 2.586, 16.828], [2.136, 9.525, 22.425], [4.305, 7.782, 20.536], [7.299, 2.531, 20.827], [3.999, 4.444, 16.607], [8.605, 6.024, 22.542], [7.809, 6.062, 18.772], [1.144, 5.317, 12.598], [4.688, 4.058, 14.758], [8.084, 7.698, 16.696], [9.823, 4.28, 22.186], [7.915, 9.55, 18.612], [4.021, 0.662, 16.562], [3.462, 0.778, 22.372], [0.384, 2.522, 21.483], [7.155, 2.857, 15.022], [7.299, 9.532, 20.83], [8.825, 4.346, 20.455], [2.912, 5.961, 20.602], [8.604, 9.526, 22.552], [0.384, 6.027, 21.486], [0.383, 9.526, 21.494], [6.408, 7.782, 21.453], [1.096, 4.275, 23.259], [4.418, 4.282, 20.553], [4.41, 0.769, 20.554], [7.408, 9.728, 16.447], [1.994, 2.444, 18.606], [7.051, 5.834, 16.759], [1.028, 4.183, 19.282], [9.821, 7.78, 22.195], [9.134, 7.752, 18.434], [3.464, 4.282, 22.371], [10.546, 9.206, 18.187], [6.953, 5.424, 14.781], [2.911, 9.579, 20.563], [1.794, 0.258, 16.668], [5.4, 2.52, 19.975], [7.287, 2.502, 16.94], [5.363, 9.497, 19.979], [1.096, 0.78, 23.268], [9.651, 0.687, 18.543], [0.251, 9.938, 13.809], [8.569, 4.356, 16.807], [5.767, 8.883, 15.643], [2.135, 2.527, 22.419], [1.095, 7.774, 23.266], [8.632, 0.882, 16.768], [2.098, 9.65, 18.467], [5.961, 4.109, 17.252], [3.502, 0.779, 18.656], [3.51, 4.367, 18.66], [1.248, 9.812, 10.94], [5.05, 6.592, 16.776], [6.037, 0.861, 16.876], [1.245, 6.903, 14.478], [5.041, 9.14, 13.051], [2.681, 7.732, 18.915], [3.558, 0.497, 14.713], [9.456, 3.929, 13.738]]}, "run_times": ["melt and quench of 2 cells with the learned potential PET-MAD, 64 runs (152 atoms): 2,449 to 5,325 s each on 4 vCPUs (AMD EPYC, Intel Xeon).", "r²SCAN relaxation, 127 runs (152 atoms): 85 to 1,193 s each on 16 vCPUs (AMD EPYC, Intel Xeon).", "HSE06 single point, 4 runs (152 atoms): 328 to 542 s each on 16 vCPUs (AMD EPYC)."]}